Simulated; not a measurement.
{"formula": "La6MgZn2", "space_group": "Immm", "property": "orbital make-up of the electronic states", "method": {"name": "r²SCAN, with Löwdin's projections of the states", "program": "our DFT code", "known_error": "In our tests on 61 crystals, our DFT code and VASP agreed within 0.05 eV on a centre and 1 point on a share nine times in ten, but another choice of orbitals often changes a share by 10 to 60% of itself, and typically moves a centre by 0.1 eV, or by 0.3 for an early metal's d and 0.7 for a metal's p."}, "notes": ["Our DFT code projects the states on free atoms' orbitals, made orthogonal by Löwdin's method, and our own script averages over energy, so counts and shares are approximate.", "A shell's centre is the mean energy of the middle 80% of its filled states, over all its element's atoms, and its marks are the means around their 10% and 90% points. Its count includes its share of the bonds, so a formally empty shell has one too.", "In our tests against measurement (in arXiv:1505.05245 and arXiv:2007.11150), r²SCAN put the d states of Zn and Cd 1.6 to 3.2 eV too high.", "Energies are from the Fermi level, and states are counted down to −12 eV, or −17 for La 5d and Zn 3d. A shell may have gaps between its marks, so its centre is a mean and needn't be a level. Weight in a distant band can pull a mark far out, and the centre too.", "Densities of states are of both spins, and are converged to about 5%, except beside narrow peaks and in dips. Those at the Fermi level are averaged over about 0.1 eV, so beside a steep edge they take in its tail.", "The rest of the states lies in shells that aren't named, such as most elements' outer s, or in no orbital, as between the atoms. Most metals' empty p shells aren't projected on, so their neighbours' counts and shares take in part of that weight.", "The d shell of La is wide enough to take in part of the neighbours' states, so its weight in the filled states and at the Fermi level can be too high.", "The f shell of La is empty in the free atom, so its count is mixed in from other states, and its weight in the filled states and at the Fermi level depends much on the projection."], "values": {"filled_shells": {"La 5d": {"electrons_per_atom": 2.5, "centre_eV": -1.0, "lower_mark_eV": -3.0, "upper_mark_eV": -0.2}, "La 4f": {"electrons_per_atom": 0.1, "centre_eV": -0.63, "lower_mark_eV": -2.5, "upper_mark_eV": -0.1}, "Zn 3d": {"electrons_per_atom": 9.9, "centre_eV": -7.17, "lower_mark_eV": -7.4, "upper_mark_eV": -7.0}}, "states_at_the_fermi_level_per_eV_per_atom": 1.28, "mean_states_per_eV_per_atom_in_ranges_from_the_fermi_level": {"−1.5 to 0 eV": 1.07, "−0.3 to 0 eV": 1.31, "0 to 0.3 eV": 1.31, "0 to 1.5 eV": 1.44}, "shares_at_the_fermi_level_percent": {"La 5d": 73, "La 4f": 7, "the rest": 19}, "states_at_the_fermi_level_per_eV_per_atom_of_its_element": {"La 5d": 1.4, "La 4f": 0.14, "Zn 3d": 0.018}}, "structure": {"cell": {"a": 10.113, "b": 10.483, "c": 10.812}, "sites": [["La", "8l", 0, 0.2794, 0.3161], ["La", "8m", 0.2132, 0, 0.2439], ["La", "8n", 0.1862, 0.2715, 0], ["Mg", "2a", 0, 0, 0], ["Mg", "2c", 0.5, 0.5, 0], ["Zn", "4e", 0.37, 0, 0], ["Zn", "4j", 0.5, 0, 0.3827]], "relaxed_in": "r²SCAN", "starting_structure": "a calculated one from the Alexandria database"}, "ground_state": {"method": "r²SCAN", "program": "our DFT code", "energy_above_hull_meV_per_atom": 62, "magnetic_order": "none"}, "notes_on_the_results": {"notes": ["Within 1.5 eV of the Fermi level the density of states, per eV and atom and averaged over about 0.1 eV, is highest (1.79) at the upper end of that range. Within 1.5 eV of the Fermi level it is lowest (0.76) at the lower end of that range."]}, "run_times": {"this_property": ["Our DFT code, r²SCAN single point with density of states (18 atoms, 5×5×5 k-mesh, 9×9×9 k-mesh for the density of states): 60 s on 16 vCPUs (AMD EPYC)."]}}